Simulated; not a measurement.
{"series": "The structure and bands of amorphous oxides with In:M:Zn = 3:1:2", "what_changes": "the cation M, with the O that keeps every cation fully oxidised, and the cells' size and rate of cooling where the members' names differ in them. Size alone can do as much as a cation, since In-rich cells of 60 metal atoms quenched 2 to 3% denser than those of 72. Films of In, Ga and Zn alone, but for In₂O₃ in its smaller cells, were quenched by another version of the learned potential", "about": "These values are gathered from the members' own records, and the series may have further members that aren't given here. A pair of members is compared in the methods that have both. The methods disagree on it if two put it in opposite orders, each by more than any stated margin, and it's otherwise too close to tell if one is within that margin. Signs are counted likewise. A percentage is null where the mean size is within the margin. Agreement between methods doesn't show that they're right.", "quantities": [{"quantity": "gap, in eV", "methods_and_checks": [{"for": ["In:Mg:Zn = 3:1:2, in cells of 162 atoms, cooled at 30 K/ps", "In:Al:Zn = 3:1:2, in cells of 154 atoms, cooled at 30 K/ps", "In:Si:Zn = 3:1:2, in cells of 145 atoms, cooled at 30 K/ps", "In:Sn:Zn = 3:1:2, in cells of 145 atoms, cooled at 30 K/ps", "In:Hf:Zn = 3:1:2, in cells of 145 atoms, cooled at 30 K/ps", "In:W:Zn = 3:1:2, in cells of 155 atoms, cooled at 30 K/ps"], "about": "Plane-wave PAW calculations in the DFT code, on periodic amorphous cells of 52 to 72 metal atoms, which a learned potential quenched and r²SCAN relaxed. The other methods are single points there, and the nuclei are at rest. DD-PBE0 has 1/ε∞ of exact exchange, and HISS is a double range-separated hybrid. DD-RSH-CAM has Thomas and Fermi's range here, counting any filled outer d shells, which isn't fitted to ε(q) as the published method's is. Each value is from six cells, which the methods share, so they can agree on a difference that is only the cells' scatter. Cells that began to crystallise, or that formed an O–O or metal–metal bond, were dropped, and r²SCAN aged the rest by keeping the lower forms that passing defects set off. Real films are sputtered or grown, and not quenched. The gap is from the highest filled level to the lowest empty one. The former is a localised tail state, so it isn't a Tauc gap. Before any ageing, eight cells of InGaZnO₄ that were three times as large had mean gaps at Γ 11 ± 4% narrower in r²SCAN and 7 ± 2% in HSE06 than eight of 168 atoms (with standard errors). So the gap isn't converged in size, probably since a larger cell holds a deeper tail state. Measured amorphous oxides with Sn, Si or Mg were compared with the nearest of our films, or with a mean of two. Films with W, Al, Hf or any other added cation weren't checked, nor were any masses, edges or permittivities. Four densities, of In–Si and In–Sn oxides, were 7.2% off in r²SCAN (root mean square), and their changes by 60% of the measured ones, which misses our bars of 5 and 50%. In–Si's three were 5 to 9% too high and In–Sn's 4% too low, but they were measured in different ways. With no bar set, ours were 16 and 21% denser than an ALD Sn–Zn oxide and SnO₂ from solution. The peaks of nine In–O, Sn–O and Zn–O bond lengths were 0.8% off (root mean square), within our bar of 2%. Against six measured gaps of oxides with Sn or Mg, HSE06's were 17 to 45% too narrow (31% on average), which misses our bar of 15%, r²SCAN's 63% and TASK's 36%, while DD-RSH-CAM's were on average 18% too wide. HISS's and DD-PBE0's were 12 and 15% off, either way (root mean squares). No method gave the changes from film to film better than guessing none, though the papers' ways of reading a gap differ by about as much as their films do. A measured gap is an extrapolated onset, which leaves out the tail states that set these."}, {"for": ["In:Ga:Zn = 3:1:2, in cells of 168 atoms, cooled at 10 K/ps"], "about": "Plane-wave PAW calculations in the DFT code, on periodic amorphous cells of about 72 metal atoms, which a learned potential quenched and r²SCAN relaxed. The other methods are single points there, and the nuclei are at rest. DD-PBE0 has 1/ε∞ of exact exchange, and HISS is a double range-separated hybrid. DD-RSH-CAM has Thomas and Fermi's range here, counting the d shells, which isn't fitted to ε(q) as the published method's is. Each value is from six to eight cells, which the methods share, so they can agree on a difference that is only the cells' scatter. Cells that began to crystallise were dropped, and r²SCAN aged the rest by keeping the lower forms that passing defects set off. Real films are sputtered or grown, and not quenched. The gap is from the highest filled level to the lowest empty one. The former is a localised tail state, so it isn't a Tauc gap. Before any ageing, eight cells of InGaZnO₄ that were three times as large had mean gaps at Γ 11 ± 4% narrower in r²SCAN and 7 ± 2% in HSE06 than eight of this size (with standard errors). So the gap isn't converged in size, probably since a larger cell holds a deeper tail state. Against measured films, r²SCAN's densities of InGaZnO₄, In₂O₃ and Ga₂O₃ were 2.3% off and the peaks of six bond lengths 0.9% (root mean squares), within our bars of 5 and 2%. Ten measured gaps, of eight compositions from In:Ga:Zn 1:0:1 to Ga₂O₃, were compared with the nearest of ours. On average HSE06's were 21% too narrow, which misses our bar of 15%, r²SCAN's 56%, TASK's 25% and those of G₀W₀ on r²SCAN 6%, while HISS's were 8% too wide, DD-PBE0's 9% and DD-RSH-CAM's 34%. A measured gap is an extrapolated onset, which leaves out the tail states that set these. HSE06's changes with composition were off by 18% of the measured changes (0.14 eV), within our bar of 50%. With no bar set, for InGaZnO₄ and Ga₂O₃ the root of DD-PBE0's ε∞ was 3 to 5% under the refractive index at 620 to 980 nm, and that ε∞ with the ions' part was 1 and 10% over the static permittivity. The masses and edges weren't checked."}], "members": [{"member": "In:Mg:Zn = 3:1:2, in cells of 162 atoms, cooled at 30 K/ps", "note": "r²SCAN's standard error over 6 cells is 0.04. The two DD hybrids take 1/ε∞ = 0.265. Its cells' Bragg strength, a measure of order that is about 1 in a crystal, and lower in a glass's larger cells, is 0.21.", "r²SCAN": 1.08, "TASK": 1.97, "HSE06": 2.11, "HISS": 2.98, "DD-PBE0": 2.94, "DD-RSH-CAM": 3.7}, {"member": "In:Al:Zn = 3:1:2, in cells of 154 atoms, cooled at 30 K/ps", "note": "r²SCAN's standard error over 6 cells is 0.03. The two DD hybrids take 1/ε∞ = 0.274. Its cells' Bragg strength, a measure of order that is about 1 in a crystal, and lower in a glass's larger cells, is 0.18.", "r²SCAN": 1.37, "TASK": 2.3, "HSE06": 2.45, "HISS": 3.36, "DD-PBE0": 3.38, "DD-RSH-CAM": 4.16}, {"member": "In:Ga:Zn = 3:1:2, in cells of 168 atoms, cooled at 10 K/ps", "note": "r²SCAN's standard error over 7 cells is 0.03. The two DD hybrids take 1/ε∞ = 0.26. Its cells' Bragg strength, a measure of order that is about 1 in a crystal, and lower in a glass's larger cells, is 0.19.", "r²SCAN": 1.11, "TASK": 2.02, "HSE06": 2.19, "HISS": 3.1, "DD-PBE0": 2.98, "DD-RSH-CAM": 3.78, "G₀W₀ on r²SCAN": 2.52}, {"member": "In:Si:Zn = 3:1:2, in cells of 145 atoms, cooled at 30 K/ps", "note": "r²SCAN's standard error over 6 cells is 0.03. The two DD hybrids take 1/ε∞ = 0.282. Its cells' Bragg strength, a measure of order that is about 1 in a crystal, and lower in a glass's larger cells, is 0.18.", "r²SCAN": 1.42, "TASK": 2.34, "HSE06": 2.52, "HISS": 3.42, "DD-PBE0": 3.53, "DD-RSH-CAM": 4.3}, {"member": "In:Sn:Zn = 3:1:2, in cells of 145 atoms, cooled at 30 K/ps", "note": "r²SCAN's standard error over 6 cells is 0.03. The two DD hybrids take 1/ε∞ = 0.251. Its cells' Bragg strength, a measure of order that is about 1 in a crystal, and lower in a glass's larger cells, is 0.24.", "r²SCAN": 1.03, "TASK": 1.89, "HSE06": 2.09, "HISS": 3.0, "DD-PBE0": 2.79, "DD-RSH-CAM": 3.58}, {"member": "In:Hf:Zn = 3:1:2, in cells of 145 atoms, cooled at 30 K/ps", "note": "r²SCAN's standard error over 6 cells is 0.06. The two DD hybrids take 1/ε∞ = 0.251. Its cells' Bragg strength, a measure of order that is about 1 in a crystal, and lower in a glass's larger cells, is 0.2.", "r²SCAN": 1.48, "TASK": 2.36, "HSE06": 2.5, "HISS": 3.39, "DD-PBE0": 3.22, "DD-RSH-CAM": 3.97}, {"member": "In:W:Zn = 3:1:2, in cells of 155 atoms, cooled at 30 K/ps", "note": "r²SCAN's standard error over 6 cells is 0.04. The two DD hybrids take 1/ε∞ = 0.254. Its cells' Bragg strength, a measure of order that is about 1 in a crystal, and lower in a glass's larger cells, is 0.18.", "r²SCAN": 1.84, "TASK": 2.74, "HSE06": 2.92, "HISS": 3.8, "DD-PBE0": 3.68, "DD-RSH-CAM": 4.47}], "agreement": {"margin": 0.1, "all methods": {"on_each_member's_sign": {"agree": 7, "disagree": 0}, "on_each_pair's_order": {"agree": 15, "disagree": 1, "too_close_to_tell": 5}}, "TASK against r²SCAN": {"on_each_member's_sign": {"agree": 7, "disagree": 0}, "on_each_pair's_order": {"agree": 15, "disagree": 0, "too_close_to_tell": 6}, "mean_difference": 0.899, "mean_absolute_difference_as_percent_of_the_mean_size": 67.4, "mean_absolute_difference_in_changes_between_members_as_percent_of_their_mean_size": 8.8}, "HSE06 against r²SCAN": {"on_each_member's_sign": {"agree": 7, "disagree": 0}, "on_each_pair's_order": {"agree": 15, "disagree": 0, "too_close_to_tell": 6}, "mean_difference": 1.06, "mean_absolute_difference_as_percent_of_the_mean_size": 79.8, "mean_absolute_difference_in_changes_between_members_as_percent_of_their_mean_size": 10.2}, "HISS against r²SCAN": {"on_each_member's_sign": {"agree": 7, "disagree": 0}, "on_each_pair's_order": {"agree": 15, "disagree": 0, "too_close_to_tell": 6}, "mean_difference": 1.96, "mean_absolute_difference_as_percent_of_the_mean_size": 147.1, "mean_absolute_difference_in_changes_between_members_as_percent_of_their_mean_size": 13.8}, "DD-PBE0 against r²SCAN": {"on_each_member's_sign": {"agree": 7, "disagree": 0}, "on_each_pair's_order": {"agree": 15, "disagree": 1, "too_close_to_tell": 5}, "mean_difference": 1.88, "mean_absolute_difference_as_percent_of_the_mean_size": 141.4, "mean_absolute_difference_in_changes_between_members_as_percent_of_their_mean_size": 46.3}, "DD-RSH-CAM against r²SCAN": {"on_each_member's_sign": {"agree": 7, "disagree": 0}, "on_each_pair's_order": {"agree": 15, "disagree": 1, "too_close_to_tell": 5}, "mean_difference": 2.66, "mean_absolute_difference_as_percent_of_the_mean_size": 199.7, "mean_absolute_difference_in_changes_between_members_as_percent_of_their_mean_size": 48.0}}}, {"quantity": "valence edge against a reference at the O atoms, in eV", "methods_and_checks": [{"for": ["In:Mg:Zn = 3:1:2, in cells of 162 atoms, cooled at 30 K/ps", "In:Al:Zn = 3:1:2, in cells of 154 atoms, cooled at 30 K/ps", "In:Si:Zn = 3:1:2, in cells of 145 atoms, cooled at 30 K/ps", "In:Sn:Zn = 3:1:2, in cells of 145 atoms, cooled at 30 K/ps", "In:Hf:Zn = 3:1:2, in cells of 145 atoms, cooled at 30 K/ps", "In:W:Zn = 3:1:2, in cells of 155 atoms, cooled at 30 K/ps"], "about": "Plane-wave PAW calculations in the DFT code, on periodic amorphous cells of 52 to 72 metal atoms, which a learned potential quenched and r²SCAN relaxed. The other methods are single points there, and the nuclei are at rest. DD-PBE0 has 1/ε∞ of exact exchange, and HISS is a double range-separated hybrid. DD-RSH-CAM has Thomas and Fermi's range here, counting any filled outer d shells, which isn't fitted to ε(q) as the published method's is. Each value is from six cells, which the methods share, so they can agree on a difference that is only the cells' scatter. Cells that began to crystallise, or that formed an O–O or metal–metal bond, were dropped, and r²SCAN aged the rest by keeping the lower forms that passing defects set off. Real films are sputtered or grown, and not quenched. An edge's zero is the electrostatic potential within 0.5 Å of the O nuclei, less the free atom's, as a mean. It depends on the PAW datasets, so only changes between films in one method mean anything. Those aren't band offsets, since the zero moves with O's neighbours, as a core level does. Before any ageing, eight cells of InGaZnO₄ that were three times as large had mean gaps at Γ 11 ± 4% narrower in r²SCAN and 7 ± 2% in HSE06 than eight of 168 atoms (with standard errors). So the gap isn't converged in size, probably since a larger cell holds a deeper tail state."}, {"for": ["In:Ga:Zn = 3:1:2, in cells of 168 atoms, cooled at 10 K/ps"], "about": "Plane-wave PAW calculations in the DFT code, on periodic amorphous cells of about 72 metal atoms, which a learned potential quenched and r²SCAN relaxed. The other methods are single points there, and the nuclei are at rest. DD-PBE0 has 1/ε∞ of exact exchange, and HISS is a double range-separated hybrid. DD-RSH-CAM has Thomas and Fermi's range here, counting the d shells, which isn't fitted to ε(q) as the published method's is. Each value is from six to eight cells, which the methods share, so they can agree on a difference that is only the cells' scatter. Cells that began to crystallise were dropped, and r²SCAN aged the rest by keeping the lower forms that passing defects set off. Real films are sputtered or grown, and not quenched. An edge's zero is the electrostatic potential within 0.5 Å of the O nuclei, less the free atom's, as a mean. It depends on the PAW datasets, so only changes between films in one method mean anything. Those aren't band offsets, since the zero moves with O's neighbours, as a core level does. Before any ageing, eight cells of InGaZnO₄ that were three times as large had mean gaps at Γ 11 ± 4% narrower in r²SCAN and 7 ± 2% in HSE06 than eight of this size (with standard errors). So the gap isn't converged in size, probably since a larger cell holds a deeper tail state."}], "members": [{"member": "In:Mg:Zn = 3:1:2, in cells of 162 atoms, cooled at 30 K/ps", "note": "r²SCAN's standard error over 6 cells is 0.04. The two DD hybrids take 1/ε∞ = 0.265.", "r²SCAN": -10.29, "TASK": -10.82, "HSE06": -11.08, "HISS": -12.1, "DD-PBE0": -11.6, "DD-RSH-CAM": -12.41}, {"member": "In:Al:Zn = 3:1:2, in cells of 154 atoms, cooled at 30 K/ps", "note": "r²SCAN's standard error over 6 cells is 0.03. The two DD hybrids take 1/ε∞ = 0.274.", "r²SCAN": -10.33, "TASK": -10.85, "HSE06": -11.15, "HISS": -12.17, "DD-PBE0": -11.74, "DD-RSH-CAM": -12.56}, {"member": "In:Ga:Zn = 3:1:2, in cells of 168 atoms, cooled at 10 K/ps", "note": "r²SCAN's standard error over 7 cells is 0.02. The two DD hybrids take 1/ε∞ = 0.26.", "r²SCAN": -10.18, "TASK": -10.68, "HSE06": -11.0, "HISS": -12.02, "DD-PBE0": -11.48, "DD-RSH-CAM": -12.31}, {"member": "In:Si:Zn = 3:1:2, in cells of 145 atoms, cooled at 30 K/ps", "note": "r²SCAN's standard error over 6 cells is 0.03. The two DD hybrids take 1/ε∞ = 0.282.", "r²SCAN": -10.11, "TASK": -10.59, "HSE06": -10.92, "HISS": -11.93, "DD-PBE0": -11.56, "DD-RSH-CAM": -12.36}, {"member": "In:Sn:Zn = 3:1:2, in cells of 145 atoms, cooled at 30 K/ps", "note": "r²SCAN's standard error over 6 cells is 0.03. The two DD hybrids take 1/ε∞ = 0.251.", "r²SCAN": -10.21, "TASK": -10.71, "HSE06": -11.02, "HISS": -12.04, "DD-PBE0": -11.44, "DD-RSH-CAM": -12.26}, {"member": "In:Hf:Zn = 3:1:2, in cells of 145 atoms, cooled at 30 K/ps", "note": "r²SCAN's standard error over 6 cells is 0.06. The two DD hybrids take 1/ε∞ = 0.251.", "r²SCAN": -10.2, "TASK": -10.71, "HSE06": -10.97, "HISS": -11.99, "DD-PBE0": -11.39, "DD-RSH-CAM": -12.18}, {"member": "In:W:Zn = 3:1:2, in cells of 155 atoms, cooled at 30 K/ps", "note": "r²SCAN's standard error over 6 cells is 0.03. The two DD hybrids take 1/ε∞ = 0.254.", "r²SCAN": -10.01, "TASK": -10.47, "HSE06": -10.8, "HISS": -11.79, "DD-PBE0": -11.24, "DD-RSH-CAM": -12.01}], "agreement": {"margin": 0.09, "all methods": {"on_each_member's_sign": {"agree": 7, "disagree": 0}, "on_each_pair's_order": {"agree": 10, "disagree": 2, "too_close_to_tell": 9}}, "TASK against r²SCAN": {"on_each_member's_sign": {"agree": 7, "disagree": 0}, "on_each_pair's_order": {"agree": 13, "disagree": 0, "too_close_to_tell": 8}, "mean_difference": -0.5, "mean_absolute_difference_as_percent_of_the_mean_size": 4.9, "mean_absolute_difference_in_changes_between_members_as_percent_of_their_mean_size": 22.2}, "HSE06 against r²SCAN": {"on_each_member's_sign": {"agree": 7, "disagree": 0}, "on_each_pair's_order": {"agree": 12, "disagree": 0, "too_close_to_tell": 9}, "mean_difference": -0.801, "mean_absolute_difference_as_percent_of_the_mean_size": 7.9, "mean_absolute_difference_in_changes_between_members_as_percent_of_their_mean_size": 17.0}, "HISS against r²SCAN": {"on_each_member's_sign": {"agree": 7, "disagree": 0}, "on_each_pair's_order": {"agree": 12, "disagree": 0, "too_close_to_tell": 9}, "mean_difference": -1.82, "mean_absolute_difference_as_percent_of_the_mean_size": 17.8, "mean_absolute_difference_in_changes_between_members_as_percent_of_their_mean_size": 22.2}, "DD-PBE0 against r²SCAN": {"on_each_member's_sign": {"agree": 7, "disagree": 0}, "on_each_pair's_order": {"agree": 11, "disagree": 1, "too_close_to_tell": 9}, "mean_difference": -1.3, "mean_absolute_difference_as_percent_of_the_mean_size": 12.8, "mean_absolute_difference_in_changes_between_members_as_percent_of_their_mean_size": 90.4}, "DD-RSH-CAM against r²SCAN": {"on_each_member's_sign": {"agree": 7, "disagree": 0}, "on_each_pair's_order": {"agree": 11, "disagree": 1, "too_close_to_tell": 9}, "mean_difference": -2.11, "mean_absolute_difference_as_percent_of_the_mean_size": 20.7, "mean_absolute_difference_in_changes_between_members_as_percent_of_their_mean_size": 100.0}}}, {"quantity": "conduction edge against a reference at the O atoms, in eV", "methods_and_checks": [{"for": ["In:Mg:Zn = 3:1:2, in cells of 162 atoms, cooled at 30 K/ps", "In:Al:Zn = 3:1:2, in cells of 154 atoms, cooled at 30 K/ps", "In:Si:Zn = 3:1:2, in cells of 145 atoms, cooled at 30 K/ps", "In:Sn:Zn = 3:1:2, in cells of 145 atoms, cooled at 30 K/ps", "In:Hf:Zn = 3:1:2, in cells of 145 atoms, cooled at 30 K/ps", "In:W:Zn = 3:1:2, in cells of 155 atoms, cooled at 30 K/ps"], "about": "Plane-wave PAW calculations in the DFT code, on periodic amorphous cells of 52 to 72 metal atoms, which a learned potential quenched and r²SCAN relaxed. The other methods are single points there, and the nuclei are at rest. DD-PBE0 has 1/ε∞ of exact exchange, and HISS is a double range-separated hybrid. DD-RSH-CAM has Thomas and Fermi's range here, counting any filled outer d shells, which isn't fitted to ε(q) as the published method's is. Each value is from six cells, which the methods share, so they can agree on a difference that is only the cells' scatter. Cells that began to crystallise, or that formed an O–O or metal–metal bond, were dropped, and r²SCAN aged the rest by keeping the lower forms that passing defects set off. Real films are sputtered or grown, and not quenched. An edge's zero is the electrostatic potential within 0.5 Å of the O nuclei, less the free atom's, as a mean. It depends on the PAW datasets, so only changes between films in one method mean anything. Those aren't band offsets, since the zero moves with O's neighbours, as a core level does."}, {"for": ["In:Ga:Zn = 3:1:2, in cells of 168 atoms, cooled at 10 K/ps"], "about": "Plane-wave PAW calculations in the DFT code, on periodic amorphous cells of about 72 metal atoms, which a learned potential quenched and r²SCAN relaxed. The other methods are single points there, and the nuclei are at rest. DD-PBE0 has 1/ε∞ of exact exchange, and HISS is a double range-separated hybrid. DD-RSH-CAM has Thomas and Fermi's range here, counting the d shells, which isn't fitted to ε(q) as the published method's is. Each value is from six to eight cells, which the methods share, so they can agree on a difference that is only the cells' scatter. Cells that began to crystallise were dropped, and r²SCAN aged the rest by keeping the lower forms that passing defects set off. Real films are sputtered or grown, and not quenched. An edge's zero is the electrostatic potential within 0.5 Å of the O nuclei, less the free atom's, as a mean. It depends on the PAW datasets, so only changes between films in one method mean anything. Those aren't band offsets, since the zero moves with O's neighbours, as a core level does."}], "members": [{"member": "In:Mg:Zn = 3:1:2, in cells of 162 atoms, cooled at 30 K/ps", "note": "r²SCAN's standard error over 6 cells is 0.01. The two DD hybrids take 1/ε∞ = 0.265.", "r²SCAN": -9.21, "TASK": -8.85, "HSE06": -8.97, "HISS": -9.12, "DD-PBE0": -8.66, "DD-RSH-CAM": -8.71}, {"member": "In:Al:Zn = 3:1:2, in cells of 154 atoms, cooled at 30 K/ps", "note": "r²SCAN's standard error over 6 cells is 0.01. The two DD hybrids take 1/ε∞ = 0.274.", "r²SCAN": -8.96, "TASK": -8.55, "HSE06": -8.7, "HISS": -8.81, "DD-PBE0": -8.36, "DD-RSH-CAM": -8.39}, {"member": "In:Ga:Zn = 3:1:2, in cells of 168 atoms, cooled at 10 K/ps", "note": "r²SCAN's standard error over 7 cells is 0.008. The two DD hybrids take 1/ε∞ = 0.26.", "r²SCAN": -9.07, "TASK": -8.67, "HSE06": -8.81, "HISS": -8.92, "DD-PBE0": -8.5, "DD-RSH-CAM": -8.54}, {"member": "In:Si:Zn = 3:1:2, in cells of 145 atoms, cooled at 30 K/ps", "note": "r²SCAN's standard error over 6 cells is 0.01. The two DD hybrids take 1/ε∞ = 0.282.", "r²SCAN": -8.69, "TASK": -8.24, "HSE06": -8.41, "HISS": -8.5, "DD-PBE0": -8.04, "DD-RSH-CAM": -8.06}, {"member": "In:Sn:Zn = 3:1:2, in cells of 145 atoms, cooled at 30 K/ps", "note": "r²SCAN's standard error over 6 cells is 0.005. The two DD hybrids take 1/ε∞ = 0.251.", "r²SCAN": -9.18, "TASK": -8.82, "HSE06": -8.93, "HISS": -9.04, "DD-PBE0": -8.65, "DD-RSH-CAM": -8.68}, {"member": "In:Hf:Zn = 3:1:2, in cells of 145 atoms, cooled at 30 K/ps", "note": "r²SCAN's standard error over 6 cells is 0.01. The two DD hybrids take 1/ε∞ = 0.251.", "r²SCAN": -8.73, "TASK": -8.35, "HSE06": -8.47, "HISS": -8.61, "DD-PBE0": -8.18, "DD-RSH-CAM": -8.21}, {"member": "In:W:Zn = 3:1:2, in cells of 155 atoms, cooled at 30 K/ps", "note": "r²SCAN's standard error over 6 cells is 0.02. The two DD hybrids take 1/ε∞ = 0.254.", "r²SCAN": -8.17, "TASK": -7.73, "HSE06": -7.87, "HISS": -7.99, "DD-PBE0": -7.56, "DD-RSH-CAM": -7.55}], "agreement": {"margin": 0.03, "all methods": {"on_each_member's_sign": {"agree": 7, "disagree": 0}, "on_each_pair's_order": {"agree": 20, "disagree": 0, "too_close_to_tell": 1}}, "TASK against r²SCAN": {"on_each_member's_sign": {"agree": 7, "disagree": 0}, "on_each_pair's_order": {"agree": 20, "disagree": 0, "too_close_to_tell": 1}, "mean_difference": 0.4, "mean_absolute_difference_as_percent_of_the_mean_size": 4.5, "mean_absolute_difference_in_changes_between_members_as_percent_of_their_mean_size": 10.4}, "HSE06 against r²SCAN": {"on_each_member's_sign": {"agree": 7, "disagree": 0}, "on_each_pair's_order": {"agree": 20, "disagree": 0, "too_close_to_tell": 1}, "mean_difference": 0.264, "mean_absolute_difference_as_percent_of_the_mean_size": 3.0, "mean_absolute_difference_in_changes_between_members_as_percent_of_their_mean_size": 5.4}, "HISS against r²SCAN": {"on_each_member's_sign": {"agree": 7, "disagree": 0}, "on_each_pair's_order": {"agree": 20, "disagree": 0, "too_close_to_tell": 1}, "mean_difference": 0.146, "mean_absolute_difference_as_percent_of_the_mean_size": 1.6, "mean_absolute_difference_in_changes_between_members_as_percent_of_their_mean_size": 9.7}, "DD-PBE0 against r²SCAN": {"on_each_member's_sign": {"agree": 7, "disagree": 0}, "on_each_pair's_order": {"agree": 20, "disagree": 0, "too_close_to_tell": 1}, "mean_difference": 0.58, "mean_absolute_difference_as_percent_of_the_mean_size": 6.5, "mean_absolute_difference_in_changes_between_members_as_percent_of_their_mean_size": 11.9}, "DD-RSH-CAM against r²SCAN": {"on_each_member's_sign": {"agree": 7, "disagree": 0}, "on_each_pair's_order": {"agree": 20, "disagree": 0, "too_close_to_tell": 1}, "mean_difference": 0.553, "mean_absolute_difference_as_percent_of_the_mean_size": 6.2, "mean_absolute_difference_in_changes_between_members_as_percent_of_their_mean_size": 15.3}}}, {"quantity": "electron's effective mass, in m₀", "methods_and_checks": [{"for": ["In:Mg:Zn = 3:1:2, in cells of 162 atoms, cooled at 30 K/ps", "In:Al:Zn = 3:1:2, in cells of 154 atoms, cooled at 30 K/ps", "In:Si:Zn = 3:1:2, in cells of 145 atoms, cooled at 30 K/ps", "In:Sn:Zn = 3:1:2, in cells of 145 atoms, cooled at 30 K/ps", "In:Hf:Zn = 3:1:2, in cells of 145 atoms, cooled at 30 K/ps", "In:W:Zn = 3:1:2, in cells of 155 atoms, cooled at 30 K/ps"], "about": "Plane-wave PAW calculations in the DFT code, on periodic amorphous cells of 52 to 72 metal atoms, which a learned potential quenched and r²SCAN relaxed. The other methods are single points there, and the nuclei are at rest. Each value is from six cells, which the methods share, so they can agree on a difference that is only the cells' scatter. Cells that began to crystallise, or that formed an O–O or metal–metal bond, were dropped, and r²SCAN aged the rest by keeping the lower forms that passing defects set off. Real films are sputtered or grown, and not quenched. The mass is the mean of three at the conduction band's minimum, with no carriers."}, {"for": ["In:Ga:Zn = 3:1:2, in cells of 168 atoms, cooled at 10 K/ps"], "about": "Plane-wave PAW calculations in the DFT code, on periodic amorphous cells of about 72 metal atoms, which a learned potential quenched and r²SCAN relaxed. The other methods are single points there, and the nuclei are at rest. Each value is from six to eight cells, which the methods share, so they can agree on a difference that is only the cells' scatter. Cells that began to crystallise were dropped, and r²SCAN aged the rest by keeping the lower forms that passing defects set off. Real films are sputtered or grown, and not quenched. The mass is the mean of three at the conduction band's minimum, with no carriers."}], "members": [{"member": "In:Mg:Zn = 3:1:2, in cells of 162 atoms, cooled at 30 K/ps", "note": "r²SCAN's standard error over 6 cells is 0.003.", "r²SCAN": 0.225, "TASK": 0.287, "HSE06": 0.252}, {"member": "In:Al:Zn = 3:1:2, in cells of 154 atoms, cooled at 30 K/ps", "note": "r²SCAN's standard error over 6 cells is 0.003.", "r²SCAN": 0.24, "TASK": 0.295, "HSE06": 0.262}, {"member": "In:Ga:Zn = 3:1:2, in cells of 168 atoms, cooled at 10 K/ps", "note": "r²SCAN's standard error over 7 cells is 0.002.", "r²SCAN": 0.213, "TASK": 0.268, "HSE06": 0.241}, {"member": "In:Si:Zn = 3:1:2, in cells of 145 atoms, cooled at 30 K/ps", "note": "r²SCAN's standard error over 6 cells is 0.0009.", "r²SCAN": 0.265, "TASK": 0.319, "HSE06": 0.284}, {"member": "In:Sn:Zn = 3:1:2, in cells of 145 atoms, cooled at 30 K/ps", "note": "r²SCAN's standard error over 6 cells is 0.0004.", "r²SCAN": 0.201, "TASK": 0.252, "HSE06": 0.226}, {"member": "In:Hf:Zn = 3:1:2, in cells of 145 atoms, cooled at 30 K/ps", "note": "r²SCAN's standard error over 6 cells is 0.001.", "r²SCAN": 0.272, "TASK": 0.324, "HSE06": 0.288}, {"member": "In:W:Zn = 3:1:2, in cells of 155 atoms, cooled at 30 K/ps", "note": "r²SCAN's standard error over 6 cells is 0.004.", "r²SCAN": 0.352, "TASK": 0.478, "HSE06": 0.365}], "agreement": {"margin": 0.004, "all methods": {"on_each_member's_sign": {"agree": 7, "disagree": 0}, "on_each_pair's_order": {"agree": 20, "disagree": 0, "too_close_to_tell": 1}}, "TASK against r²SCAN": {"on_each_member's_sign": {"agree": 7, "disagree": 0}, "on_each_pair's_order": {"agree": 21, "disagree": 0}, "mean_difference": 0.065, "mean_absolute_difference_as_percent_of_the_mean_size": 25.7, "mean_absolute_difference_in_changes_between_members_as_percent_of_their_mean_size": 40.3}, "HSE06 against r²SCAN": {"on_each_member's_sign": {"agree": 7, "disagree": 0}, "on_each_pair's_order": {"agree": 20, "disagree": 0, "too_close_to_tell": 1}, "mean_difference": 0.0214, "mean_absolute_difference_as_percent_of_the_mean_size": 8.5, "mean_absolute_difference_in_changes_between_members_as_percent_of_their_mean_size": 11.9}}}, {"quantity": "optical permittivity ε∞", "methods_and_checks": [{"for": ["In:Mg:Zn = 3:1:2, in cells of 162 atoms, cooled at 30 K/ps", "In:Al:Zn = 3:1:2, in cells of 154 atoms, cooled at 30 K/ps", "In:Si:Zn = 3:1:2, in cells of 145 atoms, cooled at 30 K/ps", "In:Sn:Zn = 3:1:2, in cells of 145 atoms, cooled at 30 K/ps", "In:Hf:Zn = 3:1:2, in cells of 145 atoms, cooled at 30 K/ps", "In:W:Zn = 3:1:2, in cells of 155 atoms, cooled at 30 K/ps"], "about": "Plane-wave PAW calculations in the DFT code, on periodic amorphous cells of 52 to 72 metal atoms, which a learned potential quenched and r²SCAN relaxed. The other methods are single points there, and the nuclei are at rest. Each value is from six cells, which the methods share, so they can agree on a difference that is only the cells' scatter. Cells that began to crystallise, or that formed an O–O or metal–metal bond, were dropped, and r²SCAN aged the rest by keeping the lower forms that passing defects set off. Real films are sputtered or grown, and not quenched. DD-PBE0's share of exact exchange is here 1.11 over r²SCAN's ε∞ of the cell. Its field is here at one k-point, in place of a 2×2×2 mesh, which lowered its ε∞ by 1% in a cell of InGaZnO₄."}, {"for": ["In:Ga:Zn = 3:1:2, in cells of 168 atoms, cooled at 10 K/ps"], "about": "Plane-wave PAW calculations in the DFT code, on periodic amorphous cells of about 72 metal atoms, which a learned potential quenched and r²SCAN relaxed. The other methods are single points there, and the nuclei are at rest. Each value is from six to eight cells, which the methods share, so they can agree on a difference that is only the cells' scatter. Cells that began to crystallise were dropped, and r²SCAN aged the rest by keeping the lower forms that passing defects set off. Real films are sputtered or grown, and not quenched. DD-PBE0's share of exact exchange is here 1.11 over r²SCAN's ε∞ of the cell."}], "members": [{"member": "In:Mg:Zn = 3:1:2, in cells of 162 atoms, cooled at 30 K/ps", "note": "r²SCAN's standard error over 6 cells is 0.02.", "r²SCAN": 4.26, "DD-PBE0": 3.78}, {"member": "In:Al:Zn = 3:1:2, in cells of 154 atoms, cooled at 30 K/ps", "note": "r²SCAN's standard error over 6 cells is 0.03.", "r²SCAN": 4.09, "DD-PBE0": 3.65}, {"member": "In:Ga:Zn = 3:1:2, in cells of 168 atoms, cooled at 10 K/ps", "note": "r²SCAN's standard error over 7 cells is 0.02.", "r²SCAN": 4.28, "DD-PBE0": 3.85}, {"member": "In:Si:Zn = 3:1:2, in cells of 145 atoms, cooled at 30 K/ps", "note": "r²SCAN's standard error over 6 cells is 0.02.", "r²SCAN": 3.94, "DD-PBE0": 3.54}, {"member": "In:Sn:Zn = 3:1:2, in cells of 145 atoms, cooled at 30 K/ps", "note": "r²SCAN's standard error over 6 cells is 0.01.", "r²SCAN": 4.46, "DD-PBE0": 3.98}, {"member": "In:Hf:Zn = 3:1:2, in cells of 145 atoms, cooled at 30 K/ps", "note": "r²SCAN's standard error over 6 cells is 0.01.", "r²SCAN": 4.41, "DD-PBE0": 3.99}, {"member": "In:W:Zn = 3:1:2, in cells of 155 atoms, cooled at 30 K/ps", "note": "r²SCAN's standard error over 6 cells is 0.05.", "r²SCAN": 4.36, "DD-PBE0": 3.93}], "agreement": {"margin": 0.05, "DD-PBE0 against r²SCAN": {"on_each_member's_sign": {"agree": 7, "disagree": 0}, "on_each_pair's_order": {"agree": 17, "disagree": 0, "too_close_to_tell": 4}, "mean_difference": -0.44, "mean_absolute_difference_as_percent_of_the_mean_size": 10.3, "mean_absolute_difference_in_changes_between_members_as_percent_of_their_mean_size": 16.1}}}, {"quantity": "ions' part of the static permittivity", "methods_and_checks": [{"for": ["In:Mg:Zn = 3:1:2, in cells of 162 atoms, cooled at 30 K/ps", "In:Al:Zn = 3:1:2, in cells of 154 atoms, cooled at 30 K/ps", "In:Si:Zn = 3:1:2, in cells of 145 atoms, cooled at 30 K/ps", "In:Sn:Zn = 3:1:2, in cells of 145 atoms, cooled at 30 K/ps", "In:Hf:Zn = 3:1:2, in cells of 145 atoms, cooled at 30 K/ps", "In:W:Zn = 3:1:2, in cells of 155 atoms, cooled at 30 K/ps"], "about": "Plane-wave PAW calculations in the DFT code, on periodic amorphous cells of 52 to 72 metal atoms, which a learned potential quenched and r²SCAN relaxed. The other methods are single points there, and the nuclei are at rest. Each value is from six cells, which the methods share, so they can agree on a difference that is only the cells' scatter. Cells that began to crystallise, or that formed an O–O or metal–metal bond, were dropped, and r²SCAN aged the rest by keeping the lower forms that passing defects set off. Real films are sputtered or grown, and not quenched. The ions' part is harmonic and at fixed strain, and one soft mode can raise it greatly, so a film's is its cells' median."}, {"for": ["In:Ga:Zn = 3:1:2, in cells of 168 atoms, cooled at 10 K/ps"], "about": "Plane-wave PAW calculations in the DFT code, on periodic amorphous cells of about 72 metal atoms, which a learned potential quenched and r²SCAN relaxed. The other methods are single points there, and the nuclei are at rest. Each value is from six to eight cells, which the methods share, so they can agree on a difference that is only the cells' scatter. Cells that began to crystallise were dropped, and r²SCAN aged the rest by keeping the lower forms that passing defects set off. Real films are sputtered or grown, and not quenched. The ions' part is harmonic and at fixed strain, and one soft mode can raise it greatly, so a film's is its cells' median."}], "members": [{"member": "In:Mg:Zn = 3:1:2, in cells of 162 atoms, cooled at 30 K/ps", "note": "r²SCAN's standard error over 6 cells is 0.3.", "r²SCAN": 9.5}, {"member": "In:Al:Zn = 3:1:2, in cells of 154 atoms, cooled at 30 K/ps", "note": "r²SCAN's standard error over 6 cells is 0.4.", "r²SCAN": 10.2}, {"member": "In:Ga:Zn = 3:1:2, in cells of 168 atoms, cooled at 10 K/ps", "note": "r²SCAN's standard error over 7 cells is 0.6.", "r²SCAN": 10.0}, {"member": "In:Si:Zn = 3:1:2, in cells of 145 atoms, cooled at 30 K/ps", "note": "r²SCAN's standard error over 6 cells is 0.3.", "r²SCAN": 9.7}, {"member": "In:Sn:Zn = 3:1:2, in cells of 145 atoms, cooled at 30 K/ps", "note": "r²SCAN's standard error over 6 cells is 0.2.", "r²SCAN": 10.7}, {"member": "In:Hf:Zn = 3:1:2, in cells of 145 atoms, cooled at 30 K/ps", "note": "r²SCAN's standard error over 6 cells is 0.4.", "r²SCAN": 13.2}, {"member": "In:W:Zn = 3:1:2, in cells of 155 atoms, cooled at 30 K/ps", "note": "r²SCAN's standard error over 6 cells is 1.", "r²SCAN": 14.8}]}, {"quantity": "density, in g/cm³", "methods_and_checks": [{"for": ["In:Mg:Zn = 3:1:2, in cells of 162 atoms, cooled at 30 K/ps", "In:Al:Zn = 3:1:2, in cells of 154 atoms, cooled at 30 K/ps", "In:Si:Zn = 3:1:2, in cells of 145 atoms, cooled at 30 K/ps", "In:Sn:Zn = 3:1:2, in cells of 145 atoms, cooled at 30 K/ps", "In:Hf:Zn = 3:1:2, in cells of 145 atoms, cooled at 30 K/ps", "In:W:Zn = 3:1:2, in cells of 155 atoms, cooled at 30 K/ps"], "about": "Plane-wave PAW calculations in the DFT code, on periodic amorphous cells of 52 to 72 metal atoms, which a learned potential quenched and r²SCAN relaxed. The other methods are single points there, and the nuclei are at rest. Each value is from six cells, which the methods share, so they can agree on a difference that is only the cells' scatter. Cells that began to crystallise, or that formed an O–O or metal–metal bond, were dropped, and r²SCAN aged the rest by keeping the lower forms that passing defects set off. Real films are sputtered or grown, and not quenched. Measured amorphous oxides with Sn, Si or Mg were compared with the nearest of our films, or with a mean of two. Films with W, Al, Hf or any other added cation weren't checked, nor were any masses, edges or permittivities. Four densities, of In–Si and In–Sn oxides, were 7.2% off in r²SCAN (root mean square), and their changes by 60% of the measured ones, which misses our bars of 5 and 50%. In–Si's three were 5 to 9% too high and In–Sn's 4% too low, but they were measured in different ways. With no bar set, ours were 16 and 21% denser than an ALD Sn–Zn oxide and SnO₂ from solution."}, {"for": ["In:Ga:Zn = 3:1:2, in cells of 168 atoms, cooled at 10 K/ps"], "about": "Plane-wave PAW calculations in the DFT code, on periodic amorphous cells of about 72 metal atoms, which a learned potential quenched and r²SCAN relaxed. The other methods are single points there, and the nuclei are at rest. Each value is from six to eight cells, which the methods share, so they can agree on a difference that is only the cells' scatter. Cells that began to crystallise were dropped, and r²SCAN aged the rest by keeping the lower forms that passing defects set off. Real films are sputtered or grown, and not quenched."}], "members": [{"member": "In:Mg:Zn = 3:1:2, in cells of 162 atoms, cooled at 30 K/ps", "note": "r²SCAN's standard error over 6 cells is 0.03. Its cells' Bragg strength, a measure of order that is about 1 in a crystal, and lower in a glass's larger cells, is 0.21.", "r²SCAN": 5.93}, {"member": "In:Al:Zn = 3:1:2, in cells of 154 atoms, cooled at 30 K/ps", "note": "r²SCAN's standard error over 6 cells is 0.04. Its cells' Bragg strength, a measure of order that is about 1 in a crystal, and lower in a glass's larger cells, is 0.18.", "r²SCAN": 5.88}, {"member": "In:Ga:Zn = 3:1:2, in cells of 168 atoms, cooled at 10 K/ps", "note": "r²SCAN's standard error over 7 cells is 0.04. Its cells' Bragg strength, a measure of order that is about 1 in a crystal, and lower in a glass's larger cells, is 0.19.", "r²SCAN": 6.19}, {"member": "In:Si:Zn = 3:1:2, in cells of 145 atoms, cooled at 30 K/ps", "note": "r²SCAN's standard error over 6 cells is 0.03. Its cells' Bragg strength, a measure of order that is about 1 in a crystal, and lower in a glass's larger cells, is 0.18.", "r²SCAN": 5.81}, {"member": "In:Sn:Zn = 3:1:2, in cells of 145 atoms, cooled at 30 K/ps", "note": "r²SCAN's standard error over 6 cells is 0.02. Its cells' Bragg strength, a measure of order that is about 1 in a crystal, and lower in a glass's larger cells, is 0.24.", "r²SCAN": 6.55}, {"member": "In:Hf:Zn = 3:1:2, in cells of 145 atoms, cooled at 30 K/ps", "note": "r²SCAN's standard error over 6 cells is 0.03. Its cells' Bragg strength, a measure of order that is about 1 in a crystal, and lower in a glass's larger cells, is 0.2.", "r²SCAN": 7.16}, {"member": "In:W:Zn = 3:1:2, in cells of 155 atoms, cooled at 30 K/ps", "note": "r²SCAN's standard error over 6 cells is 0.07. Its cells' Bragg strength, a measure of order that is about 1 in a crystal, and lower in a glass's larger cells, is 0.18.", "r²SCAN": 6.67}]}, {"quantity": "mean In–O bond, in Å", "methods_and_checks": [{"for": ["In:Mg:Zn = 3:1:2, in cells of 162 atoms, cooled at 30 K/ps", "In:Al:Zn = 3:1:2, in cells of 154 atoms, cooled at 30 K/ps", "In:Si:Zn = 3:1:2, in cells of 145 atoms, cooled at 30 K/ps", "In:Sn:Zn = 3:1:2, in cells of 145 atoms, cooled at 30 K/ps", "In:Hf:Zn = 3:1:2, in cells of 145 atoms, cooled at 30 K/ps", "In:W:Zn = 3:1:2, in cells of 155 atoms, cooled at 30 K/ps"], "about": "Plane-wave PAW calculations in the DFT code, on periodic amorphous cells of 52 to 72 metal atoms, which a learned potential quenched and r²SCAN relaxed. The other methods are single points there, and the nuclei are at rest. Each value is from six cells, which the methods share, so they can agree on a difference that is only the cells' scatter. Cells that began to crystallise, or that formed an O–O or metal–metal bond, were dropped, and r²SCAN aged the rest by keeping the lower forms that passing defects set off. Real films are sputtered or grown, and not quenched. A metal atom is bonded to each O within 2.65 Å for In, 2.4 Å for Ga, 2.35 Å for Al, 2.7 Å for Sc, 2.95 Å for Y, 3.2 Å for La, 2.15 Å for Si, 2.35 Å for Ge, 2.6 Å for Sn, 2.55 Å for Ti, 2.8 Å for Zr, 2.75 Å for Hf, 2.55 Å for Sb, 2.65 Å for Nb, 2.6 Å for Ta, 2.55 Å for W, 2.65 Å for Mg and 2.5 Å for Zn."}, {"for": ["In:Ga:Zn = 3:1:2, in cells of 168 atoms, cooled at 10 K/ps"], "about": "Plane-wave PAW calculations in the DFT code, on periodic amorphous cells of about 72 metal atoms, which a learned potential quenched and r²SCAN relaxed. The other methods are single points there, and the nuclei are at rest. Each value is from six to eight cells, which the methods share, so they can agree on a difference that is only the cells' scatter. Cells that began to crystallise were dropped, and r²SCAN aged the rest by keeping the lower forms that passing defects set off. Real films are sputtered or grown, and not quenched. A metal atom is bonded to each O within 2.65 Å for In, 2.4 for Ga and 2.5 for Zn."}], "members": [{"member": "In:Mg:Zn = 3:1:2, in cells of 162 atoms, cooled at 30 K/ps", "note": "r²SCAN's standard error over 6 cells is 0.003.", "r²SCAN": 2.176}, {"member": "In:Al:Zn = 3:1:2, in cells of 154 atoms, cooled at 30 K/ps", "note": "r²SCAN's standard error over 6 cells is 0.004.", "r²SCAN": 2.184}, {"member": "In:Ga:Zn = 3:1:2, in cells of 168 atoms, cooled at 10 K/ps", "note": "r²SCAN's standard error over 7 cells is 0.004.", "r²SCAN": 2.181}, {"member": "In:Si:Zn = 3:1:2, in cells of 145 atoms, cooled at 30 K/ps", "note": "r²SCAN's standard error over 6 cells is 0.002.", "r²SCAN": 2.188}, {"member": "In:Sn:Zn = 3:1:2, in cells of 145 atoms, cooled at 30 K/ps", "note": "r²SCAN's standard error over 6 cells is 0.002.", "r²SCAN": 2.19}, {"member": "In:Hf:Zn = 3:1:2, in cells of 145 atoms, cooled at 30 K/ps", "note": "r²SCAN's standard error over 6 cells is 0.002.", "r²SCAN": 2.187}, {"member": "In:W:Zn = 3:1:2, in cells of 155 atoms, cooled at 30 K/ps", "note": "r²SCAN's standard error over 6 cells is 0.004.", "r²SCAN": 2.183}]}, {"quantity": "mean Zn–O bond, in Å", "methods_and_checks": [{"for": ["In:Mg:Zn = 3:1:2, in cells of 162 atoms, cooled at 30 K/ps", "In:Al:Zn = 3:1:2, in cells of 154 atoms, cooled at 30 K/ps", "In:Si:Zn = 3:1:2, in cells of 145 atoms, cooled at 30 K/ps", "In:Sn:Zn = 3:1:2, in cells of 145 atoms, cooled at 30 K/ps", "In:Hf:Zn = 3:1:2, in cells of 145 atoms, cooled at 30 K/ps", "In:W:Zn = 3:1:2, in cells of 155 atoms, cooled at 30 K/ps"], "about": "Plane-wave PAW calculations in the DFT code, on periodic amorphous cells of 52 to 72 metal atoms, which a learned potential quenched and r²SCAN relaxed. The other methods are single points there, and the nuclei are at rest. Each value is from six cells, which the methods share, so they can agree on a difference that is only the cells' scatter. Cells that began to crystallise, or that formed an O–O or metal–metal bond, were dropped, and r²SCAN aged the rest by keeping the lower forms that passing defects set off. Real films are sputtered or grown, and not quenched. A metal atom is bonded to each O within 2.65 Å for In, 2.4 Å for Ga, 2.35 Å for Al, 2.7 Å for Sc, 2.95 Å for Y, 3.2 Å for La, 2.15 Å for Si, 2.35 Å for Ge, 2.6 Å for Sn, 2.55 Å for Ti, 2.8 Å for Zr, 2.75 Å for Hf, 2.55 Å for Sb, 2.65 Å for Nb, 2.6 Å for Ta, 2.55 Å for W, 2.65 Å for Mg and 2.5 Å for Zn."}, {"for": ["In:Ga:Zn = 3:1:2, in cells of 168 atoms, cooled at 10 K/ps"], "about": "Plane-wave PAW calculations in the DFT code, on periodic amorphous cells of about 72 metal atoms, which a learned potential quenched and r²SCAN relaxed. The other methods are single points there, and the nuclei are at rest. Each value is from six to eight cells, which the methods share, so they can agree on a difference that is only the cells' scatter. Cells that began to crystallise were dropped, and r²SCAN aged the rest by keeping the lower forms that passing defects set off. Real films are sputtered or grown, and not quenched. A metal atom is bonded to each O within 2.65 Å for In, 2.4 for Ga and 2.5 for Zn."}], "members": [{"member": "In:Mg:Zn = 3:1:2, in cells of 162 atoms, cooled at 30 K/ps", "note": "r²SCAN's standard error over 6 cells is 0.004.", "r²SCAN": 2.015}, {"member": "In:Al:Zn = 3:1:2, in cells of 154 atoms, cooled at 30 K/ps", "note": "r²SCAN's standard error over 6 cells is 0.002.", "r²SCAN": 2.014}, {"member": "In:Ga:Zn = 3:1:2, in cells of 168 atoms, cooled at 10 K/ps", "note": "r²SCAN's standard error over 7 cells is 0.005.", "r²SCAN": 2.011}, {"member": "In:Si:Zn = 3:1:2, in cells of 145 atoms, cooled at 30 K/ps", "note": "r²SCAN's standard error over 6 cells is 0.004.", "r²SCAN": 2.028}, {"member": "In:Sn:Zn = 3:1:2, in cells of 145 atoms, cooled at 30 K/ps", "note": "r²SCAN's standard error over 6 cells is 0.007.", "r²SCAN": 2.032}, {"member": "In:Hf:Zn = 3:1:2, in cells of 145 atoms, cooled at 30 K/ps", "note": "r²SCAN's standard error over 6 cells is 0.006.", "r²SCAN": 2.028}, {"member": "In:W:Zn = 3:1:2, in cells of 155 atoms, cooled at 30 K/ps", "note": "r²SCAN's standard error over 6 cells is 0.006.", "r²SCAN": 2.018}]}, {"quantity": "mean number of bonds of In", "methods_and_checks": [{"for": ["In:Mg:Zn = 3:1:2, in cells of 162 atoms, cooled at 30 K/ps", "In:Al:Zn = 3:1:2, in cells of 154 atoms, cooled at 30 K/ps", "In:Si:Zn = 3:1:2, in cells of 145 atoms, cooled at 30 K/ps", "In:Sn:Zn = 3:1:2, in cells of 145 atoms, cooled at 30 K/ps", "In:Hf:Zn = 3:1:2, in cells of 145 atoms, cooled at 30 K/ps", "In:W:Zn = 3:1:2, in cells of 155 atoms, cooled at 30 K/ps"], "about": "Plane-wave PAW calculations in the DFT code, on periodic amorphous cells of 52 to 72 metal atoms, which a learned potential quenched and r²SCAN relaxed. The other methods are single points there, and the nuclei are at rest. Each value is from six cells, which the methods share, so they can agree on a difference that is only the cells' scatter. Cells that began to crystallise, or that formed an O–O or metal–metal bond, were dropped, and r²SCAN aged the rest by keeping the lower forms that passing defects set off. Real films are sputtered or grown, and not quenched. A metal atom is bonded to each O within 2.65 Å for In, 2.4 Å for Ga, 2.35 Å for Al, 2.7 Å for Sc, 2.95 Å for Y, 3.2 Å for La, 2.15 Å for Si, 2.35 Å for Ge, 2.6 Å for Sn, 2.55 Å for Ti, 2.8 Å for Zr, 2.75 Å for Hf, 2.55 Å for Sb, 2.65 Å for Nb, 2.6 Å for Ta, 2.55 Å for W, 2.65 Å for Mg and 2.5 Å for Zn."}, {"for": ["In:Ga:Zn = 3:1:2, in cells of 168 atoms, cooled at 10 K/ps"], "about": "Plane-wave PAW calculations in the DFT code, on periodic amorphous cells of about 72 metal atoms, which a learned potential quenched and r²SCAN relaxed. The other methods are single points there, and the nuclei are at rest. Each value is from six to eight cells, which the methods share, so they can agree on a difference that is only the cells' scatter. Cells that began to crystallise were dropped, and r²SCAN aged the rest by keeping the lower forms that passing defects set off. Real films are sputtered or grown, and not quenched. A metal atom is bonded to each O within 2.65 Å for In, 2.4 for Ga and 2.5 for Zn."}], "members": [{"member": "In:Mg:Zn = 3:1:2, in cells of 162 atoms, cooled at 30 K/ps", "note": "r²SCAN's standard error over 6 cells is 0.03.", "r²SCAN": 5.38}, {"member": "In:Al:Zn = 3:1:2, in cells of 154 atoms, cooled at 30 K/ps", "note": "r²SCAN's standard error over 6 cells is 0.06.", "r²SCAN": 5.5}, {"member": "In:Ga:Zn = 3:1:2, in cells of 168 atoms, cooled at 10 K/ps", "note": "r²SCAN's standard error over 7 cells is 0.05.", "r²SCAN": 5.48}, {"member": "In:Si:Zn = 3:1:2, in cells of 145 atoms, cooled at 30 K/ps", "note": "r²SCAN's standard error over 6 cells is 0.03.", "r²SCAN": 5.58}, {"member": "In:Sn:Zn = 3:1:2, in cells of 145 atoms, cooled at 30 K/ps", "note": "r²SCAN's standard error over 6 cells is 0.04.", "r²SCAN": 5.63}, {"member": "In:Hf:Zn = 3:1:2, in cells of 145 atoms, cooled at 30 K/ps", "note": "r²SCAN's standard error over 6 cells is 0.03.", "r²SCAN": 5.62}, {"member": "In:W:Zn = 3:1:2, in cells of 155 atoms, cooled at 30 K/ps", "note": "r²SCAN's standard error over 6 cells is 0.06.", "r²SCAN": 5.54}]}, {"quantity": "mean number of bonds of Zn", "methods_and_checks": [{"for": ["In:Mg:Zn = 3:1:2, in cells of 162 atoms, cooled at 30 K/ps", "In:Al:Zn = 3:1:2, in cells of 154 atoms, cooled at 30 K/ps", "In:Si:Zn = 3:1:2, in cells of 145 atoms, cooled at 30 K/ps", "In:Sn:Zn = 3:1:2, in cells of 145 atoms, cooled at 30 K/ps", "In:Hf:Zn = 3:1:2, in cells of 145 atoms, cooled at 30 K/ps", "In:W:Zn = 3:1:2, in cells of 155 atoms, cooled at 30 K/ps"], "about": "Plane-wave PAW calculations in the DFT code, on periodic amorphous cells of 52 to 72 metal atoms, which a learned potential quenched and r²SCAN relaxed. The other methods are single points there, and the nuclei are at rest. Each value is from six cells, which the methods share, so they can agree on a difference that is only the cells' scatter. Cells that began to crystallise, or that formed an O–O or metal–metal bond, were dropped, and r²SCAN aged the rest by keeping the lower forms that passing defects set off. Real films are sputtered or grown, and not quenched. A metal atom is bonded to each O within 2.65 Å for In, 2.4 Å for Ga, 2.35 Å for Al, 2.7 Å for Sc, 2.95 Å for Y, 3.2 Å for La, 2.15 Å for Si, 2.35 Å for Ge, 2.6 Å for Sn, 2.55 Å for Ti, 2.8 Å for Zr, 2.75 Å for Hf, 2.55 Å for Sb, 2.65 Å for Nb, 2.6 Å for Ta, 2.55 Å for W, 2.65 Å for Mg and 2.5 Å for Zn."}, {"for": ["In:Ga:Zn = 3:1:2, in cells of 168 atoms, cooled at 10 K/ps"], "about": "Plane-wave PAW calculations in the DFT code, on periodic amorphous cells of about 72 metal atoms, which a learned potential quenched and r²SCAN relaxed. The other methods are single points there, and the nuclei are at rest. Each value is from six to eight cells, which the methods share, so they can agree on a difference that is only the cells' scatter. Cells that began to crystallise were dropped, and r²SCAN aged the rest by keeping the lower forms that passing defects set off. Real films are sputtered or grown, and not quenched. A metal atom is bonded to each O within 2.65 Å for In, 2.4 for Ga and 2.5 for Zn."}], "members": [{"member": "In:Mg:Zn = 3:1:2, in cells of 162 atoms, cooled at 30 K/ps", "note": "r²SCAN's standard error over 6 cells is 0.04.", "r²SCAN": 4.23}, {"member": "In:Al:Zn = 3:1:2, in cells of 154 atoms, cooled at 30 K/ps", "note": "r²SCAN's standard error over 6 cells is 0.03.", "r²SCAN": 4.18}, {"member": "In:Ga:Zn = 3:1:2, in cells of 168 atoms, cooled at 10 K/ps", "note": "r²SCAN's standard error over 7 cells is 0.04.", "r²SCAN": 4.22}, {"member": "In:Si:Zn = 3:1:2, in cells of 145 atoms, cooled at 30 K/ps", "note": "r²SCAN's standard error over 6 cells is 0.03.", "r²SCAN": 4.33}, {"member": "In:Sn:Zn = 3:1:2, in cells of 145 atoms, cooled at 30 K/ps", "note": "r²SCAN's standard error over 6 cells is 0.07.", "r²SCAN": 4.35}, {"member": "In:Hf:Zn = 3:1:2, in cells of 145 atoms, cooled at 30 K/ps", "note": "r²SCAN's standard error over 6 cells is 0.06.", "r²SCAN": 4.33}, {"member": "In:W:Zn = 3:1:2, in cells of 155 atoms, cooled at 30 K/ps", "note": "r²SCAN's standard error over 6 cells is 0.06.", "r²SCAN": 4.26}]}, {"quantity": "mean number of bonds of O", "methods_and_checks": [{"for": ["In:Mg:Zn = 3:1:2, in cells of 162 atoms, cooled at 30 K/ps", "In:Al:Zn = 3:1:2, in cells of 154 atoms, cooled at 30 K/ps", "In:Si:Zn = 3:1:2, in cells of 145 atoms, cooled at 30 K/ps", "In:Sn:Zn = 3:1:2, in cells of 145 atoms, cooled at 30 K/ps", "In:Hf:Zn = 3:1:2, in cells of 145 atoms, cooled at 30 K/ps", "In:W:Zn = 3:1:2, in cells of 155 atoms, cooled at 30 K/ps"], "about": "Plane-wave PAW calculations in the DFT code, on periodic amorphous cells of 52 to 72 metal atoms, which a learned potential quenched and r²SCAN relaxed. The other methods are single points there, and the nuclei are at rest. Each value is from six cells, which the methods share, so they can agree on a difference that is only the cells' scatter. Cells that began to crystallise, or that formed an O–O or metal–metal bond, were dropped, and r²SCAN aged the rest by keeping the lower forms that passing defects set off. Real films are sputtered or grown, and not quenched. A metal atom is bonded to each O within 2.65 Å for In, 2.4 Å for Ga, 2.35 Å for Al, 2.7 Å for Sc, 2.95 Å for Y, 3.2 Å for La, 2.15 Å for Si, 2.35 Å for Ge, 2.6 Å for Sn, 2.55 Å for Ti, 2.8 Å for Zr, 2.75 Å for Hf, 2.55 Å for Sb, 2.65 Å for Nb, 2.6 Å for Ta, 2.55 Å for W, 2.65 Å for Mg and 2.5 Å for Zn."}, {"for": ["In:Ga:Zn = 3:1:2, in cells of 168 atoms, cooled at 10 K/ps"], "about": "Plane-wave PAW calculations in the DFT code, on periodic amorphous cells of about 72 metal atoms, which a learned potential quenched and r²SCAN relaxed. The other methods are single points there, and the nuclei are at rest. Each value is from six to eight cells, which the methods share, so they can agree on a difference that is only the cells' scatter. Cells that began to crystallise were dropped, and r²SCAN aged the rest by keeping the lower forms that passing defects set off. Real films are sputtered or grown, and not quenched. A metal atom is bonded to each O within 2.65 Å for In, 2.4 for Ga and 2.5 for Zn."}], "members": [{"member": "In:Mg:Zn = 3:1:2, in cells of 162 atoms, cooled at 30 K/ps", "note": "r²SCAN's standard error over 6 cells is 0.02.", "r²SCAN": 3.91}, {"member": "In:Al:Zn = 3:1:2, in cells of 154 atoms, cooled at 30 K/ps", "note": "r²SCAN's standard error over 6 cells is 0.02.", "r²SCAN": 3.63}, {"member": "In:Ga:Zn = 3:1:2, in cells of 168 atoms, cooled at 10 K/ps", "note": "r²SCAN's standard error over 7 cells is 0.03.", "r²SCAN": 3.65}, {"member": "In:Si:Zn = 3:1:2, in cells of 145 atoms, cooled at 30 K/ps", "note": "r²SCAN's standard error over 6 cells is 0.01.", "r²SCAN": 3.46}, {"member": "In:Sn:Zn = 3:1:2, in cells of 145 atoms, cooled at 30 K/ps", "note": "r²SCAN's standard error over 6 cells is 0.01.", "r²SCAN": 3.69}, {"member": "In:Hf:Zn = 3:1:2, in cells of 145 atoms, cooled at 30 K/ps", "note": "r²SCAN's standard error over 6 cells is 0.02.", "r²SCAN": 3.74}, {"member": "In:W:Zn = 3:1:2, in cells of 155 atoms, cooled at 30 K/ps", "note": "r²SCAN's standard error over 6 cells is 0.02.", "r²SCAN": 3.24}]}]}